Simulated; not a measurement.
{"formula": "SrGaTaO5", "space_group": "C2/c", "property": "point defect", "of": {"defect": "Ga on Sr's site"}, "method": {"name": "r²SCAN supercell at one k-point, searched from several starting structures in PBEsol, relaxed in VASP, given its energies by single points in our DFT code, corrected for its size, and set against HSE06's band edges", "program": "VASP 6.6.1 for the supercells' structures, with our DFT code for their energies, our DFT code for the band edges and the permittivity, and pydefect 0.10.1 for the correction", "known_error": "This sort of defect wasn't checked systematically, but donors' levels deeper than 0.1 eV were 0.4 eV from measured ones on average, and anion vacancies' 0.6 eV; formation energies were 0.5 eV off for Schottky and Frenkel pairs, nearly all in halides, and a like calculation of neutral oxygen vacancies was 0.8 eV off. All those tests but the oxygen vacancies' had VASP's energies for the supercells, and not our DFT code's. The cells weren't relaxed again in our DFT code, which would usually change the energies only slightly. A capture's relaxation and emission peak are more sensitive to that."}, "notes": ["Charges from +1 to −1 were calculated, in a supercell of 80 atoms whose images lie 10.5 Å apart. There, at one mean-value k-point, away from Γ, VASP relaxed 13 defect structures with PBEsol, and then, with r²SCAN, the best at each charge that the defect held. A relaxation stops, often at its first step in the second functional, once it is predicted to gain under 4 meV more in the first or 8 meV in the second, and that gain is counted. One that runs out of steps may have up to 50 meV left. The size correction (after Kumagai and Oba) uses a static permittivity of 13 to 38 by axis.", "Only the nearest neighbours are listed, so longer bonds may be left out. In such a compound of Ta, HSE06's gap may be too wide as well as too narrow, and the levels' depths err with it. The edges' error also passes into the formation energies of charged states, and of those with a shallow or localised carrier.", "The remaining notes are on the crystal's structure and ground state.", "In a wide-gap oxide of Ti, V, Nb, Ta, Mo or W, the gap in r²SCAN is typically 0 to 15% below the measured edge of absorption, by our tests."], "caution": "Some of these results are doubtful; see the notes after them.", "structure": {"cell": {"a": 6.912, "b": 9.239, "c": 7.482, "beta": 113.98}, "sites": [["Sr", "4e", 0, 0.3301, 0.25], ["Ga", "4e", 0, 0.6864, 0.25], ["Ta", "4a", 0, 0, 0], ["O", "4e", 0, 0.062, 0.25], ["O", "8f", 0.0961, 0.2008, 0.5999], ["O", "8f", 0.2003, 0.4402, 0.9129]], "relaxed_in": "r²SCAN", "starting_structure": "a calculated one from the Alexandria database"}, "values": {"host_band_gap_eV": 5.22, "stable_charges": [1, -1], "transition_levels": [{"charges": "+1/-1", "above_valence_band_eV": 3.4, "below_conduction_band_eV": 1.82}], "formation_energy_with_fermi_level_at_valence_band_top_eV": {"+1": -1.14, "0": 2.4, "-1": 5.66}, "formation_energy_with_fermi_level_in_mid_gap_eV": 1.47, "growth_for_these_energies": {"favours_the_defect": "most", "chemical_potentials_from_elements_at_0_K_eV": {"Ga": -0.18, "Sr": -3.7}, "in_equilibrium_with": ["solid Ga₂O₃ from the Materials Project", "solid GaO from our own calculations", "solid SrTa₂O₆ from the Materials Project"]}, "opposite_growth": {"chemical_potentials_from_elements_at_0_K_eV": {"Ga": -3.61, "Sr": -5.83}, "in_equilibrium_with": ["O₂ gas at 1000 K and 1 bar", "solid Sr₂Ta₂O₇ from the Materials Project", "solid Sr₂GaTaO₆ from the Materials Project"], "adds_to_formation_energy_eV": 1.3}, "capture_of_a_carrier": {"charge_before": -1, "captures": "hole", "zero_phonon_line_eV": 3.26, "relaxation_energy_eV": 1.74, "mean_phonon_energy_meV": 34, "huang_rhys_factor": 50.6, "classical_barrier_to_nonradiative_capture_eV": 0.33, "emission_peak_if_radiative_eV": 1.52, "emission_width_at_300_K_eV": 0.75}}, "ground_state": {"method": "r²SCAN", "program": "our DFT code", "energy_above_hull_meV_per_atom": 0, "magnetic_order": "none"}, "notes_on_the_results": {"notes": ["Aligned by the mean electrostatic potential, HSE06's valence-band top lies 0.74 eV below r²SCAN's, and its conduction-band bottom 0.34 eV above r²SCAN's, whose gap is 4.14 eV with the supercell's settings. These values leave out spin–orbit coupling, which narrows the ground state's gap by 0.05 eV. Unless it is said below, a deep level stays put while those edges move, so its depth changes by that edge's shift.", "The formation energies and levels are from single points in our DFT code with r²SCAN, at the same k-point, on the structures that VASP relaxed: the perfect cell's and the defect's at charges of +1, 0 and −1. The elements' energies are our DFT code's too, as the chemical potentials are. The structures, the spins, the orbitals that decide which states count and the relaxation that follows a capture are VASP's. So are r²SCAN's own gap and band edges above, and the energy by which the perfect crystal traps a carrier, which therefore compares only roughly with the energies here.", "The level (+1/−1) takes more than one electron at once (negative U), and there the charge 0 lies 0.14 eV higher.", "At a charge of +1, it has 5 O at 1.98 to 2.06 Å, where Sr had 7 O at 2.48 to 2.70 Å (of which 3 O are now 3.22 to 3.99 Å away), and lies 1.3 Å off the site. At a charge of −1, it has 5 O at 2.28 to 2.76 Å, where Sr had 7 O at 2.48 to 2.70 Å (of which 2 O are now 2.84 Å away).", "At a charge of −1 the defect can capture a hole from the valence-band top, which frees 3.26 eV. The atoms then move, by 6.7 amu^½ Å in mass-weighted distance, and give 1.74 eV to phonons, so the emission peaks at 1.52 eV. Of that relaxation, 0.39 eV is the correction for the cell's size, mostly for the ions' polarisation beyond it. The motion and its forces are only those within the cell. By the forces that set off that motion, the phonons' mean energy is 34 meV, and so the Huang–Rhys factor is 51. That makes the band 0.58 eV wide at half its height in the cold, and 0.75 eV at 300 K. The two states' parabolas cross 0.33 eV up, which is the classical barrier to capture without light. Any error in HSE06's gap passes into these energies. This capture is at the level (0/−1), 3.26 eV above the valence-band top and 1.96 eV below the conduction-band bottom. That isn't among the levels above, since the state at a charge of 0 misses being stable by 0.14 eV where it comes nearest. In that state, with one unpaired electron and 56% of the atoms' spin on one Ga, it has 4 O at 1.99 to 2.23 Å, where Sr had 7 O at 2.48 to 2.70 Å (of which 3 O are now 3.14 to 3.38 Å away), and lies 0.7 Å off the site. Stiff modes rule the phonons' mean energy, so the Huang–Rhys factor is a lower bound. The hole is taken from its band's edge, though by this method it first traps itself in this crystal, by 0.84 eV, which would lower the zero-phonon line by as much. In our tests in GaN, this method's emission peaks were 0.15 to 0.9 eV too low.", "O₂ is taken as no richer than at 1000 K and 1 bar, and all else is at 0 K. With the Fermi level less than 1.14 eV above the valence-band top its energy is below zero, so it would form until it had pushed the Fermi level back."]}, "run_times": {"this_property": ["Our DFT code, r²SCAN single point (16 atoms, 45 k-points): 3 s on 4 vCPUs (AMD EPYC 9R05).", "Our DFT code, HSE06 single point with band energies (16 atoms, 24 k-points, bands at 1 k-point): 41 s on 16 vCPUs (AMD EPYC).", "Our DFT code, r²SCAN single point with band energies (16 atoms, 100 k-points, bands at 4 k-points): 12 s on 4 vCPUs (Intel Xeon 6975P-C).", "Our DFT code, r²SCAN DFPT Γ-point phonons, permittivity and Born charges with their ground state (16 atoms, 45 k-points, further k-points of its own for the field's response): 27 s on 16 vCPUs (AMD EPYC).", "pydefect, finite-size charge corrections, 12 runs: 2 to 3 s each on 4 vCPUs, summing to 27 s.", "Our DFT code, r²SCAN single point, 4 runs (80 atoms, 1 k-point): from 29 s (charged cell) to 56 s (spin-polarised) on 4 vCPUs (Intel Xeon), summing to 2.4 min.", "Its runs, timed or not, include those on the perfect crystal, and any on an element, but not those behind its hull of competing phases."]}}